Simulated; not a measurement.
{"formula": "V3Si", "space_group": "Pm-3n", "property": "electric field gradients and quadrupole couplings", "method": {"name": "r²SCAN", "program": "dft", "known_error": "In our tests on 74 crystals, none a known magnet or with a U, 83 quadrupole couplings lay typically 10% from the measured ones, but small ones can be far off, and in four salts with nearly degenerate d orbitals Fe's Mössbauer splittings were mostly 1.6 to 3 times too large."}, "notes": ["The gradients are for atoms at rest. Vzz is the tensor's principal value of largest size. A coupling is the size of eQVzz/h, for the isotope's tabulated quadrupole moment Q (Stone, IAEA, INDC(NDS)-0833, 2021).", "The gradients are those of the magnetic state, whose order, uneven filling of the orbitals or slight distortion can give a site a gradient or an asymmetry that the structure's symmetry forbids. Where it makes a site's atoms differ, the largest is given. An NQR line leaves out the hyperfine field of that order, which would split it."], "caution": "The crystal's structure or ground state is in some doubt; see the notes after the results.", "structure": {"cell": {"a": 4.677}, "sites": [["V", "6c", 0.25, 0, 0.5], ["Si", "2a", 0, 0, 0]], "relaxed_in": "r²SCAN", "starting_structure": "a measured one from the Crystallography Open Database"}, "values": {"sites": {"V": {"Vzz_1e21_V_per_m2": 2.81, "asymmetry": 0.0, "Vzz_axis": "along ⟨100⟩ (towards a neighbouring V)", "isotope": "51V", "quadrupole_coupling_size_MHz": 3.54, "highest_NQR_line_MHz": 0.758}, "Si": {"Vzz_1e21_V_per_m2": 0.0}}}, "ground_state": {"method": "r²SCAN", "program": "dft", "energy_above_hull_meV_per_atom": 0, "magnetic_order": "ferromagnetic", "kind_of_order_is_decided_in_this_method": false}, "notes_on_the_results": {"notes": ["By Löwdin's projections, V's d orbitals hold 4.07 electrons, and dxy + dx²−y² − (dxz + dyz)/2 − dz² is −0.11, with z along the axis of Vzz. These counts move charge from anions to cations, so they compare only between sites with like neighbours, and to about 0.03 electron. A positive imbalance makes Vzz more positive, but uneven p orbitals, which aren't counted, often outweigh it.", "The remaining notes are on the crystal's structure and ground state.", "The magnetic order is undecided, since the lowest states are too close to rank with confidence. DFT often gives a metal weak moments that the real one lacks, so this one's may not be real."]}, "run_times": {"this_property": ["r²SCAN single point with electric field gradients (8 atoms, 4,000 k-points, spin-polarised): 19 s on 16 vCPUs (AMD EPYC).", "r²SCAN single point with electric field gradients (8 atoms, 2,048 k-points, spin-polarised): 27 s on 4 vCPUs (AMD EPYC).", "r²SCAN single point (8 atoms, 864 k-points, spin-polarised): 17 s on 4 vCPUs (AMD EPYC).", "Together these used 8.0 vCPU-minutes."]}}